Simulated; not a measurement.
{"formula": "Th3SnN3", "space_group": "C2/m", "property": "Mössbauer parameters", "of": {"nucleus": "119Sn"}, "method": {"name": "r²SCAN", "program": "dft", "known_error": "In our tests its isomer shifts missed 27 measured ones by 0.12 mm/s on average, and its splittings were typically a quarter off, and too large for tin(II)."}, "notes": ["The parameters are for atoms at rest. Velocities are for the γ ray of 23.87 keV. The splitting has the sign of eQVzz, for the excited level's tabulated quadrupole moment Q of −132 mb (Stone, IAEA, INDC(NDS)-0833, 2021).", "The hyperfine field rests on the calculated magnetic order, leaves out its orbital and dipolar parts, and isn't given as a value. At Sb in Pd₂MnSb it was 15% too large (Phys. Rev. C 13, OSTI 7362589).", "The isomer shift is against CaSnO₃ or SnO₂, from the density at the nucleus by a straight line that is fitted to the measured shifts of 27 sites. How well it ranks similar crystals hasn't been tested.", "Spin–orbit coupling is left out, which can move the gradients at and beside Th and Sn. In our tests it moved some heavy elements' by next to nothing, and Bi's in Bi₂Se₃ by over half.", "The gradients are those of the magnetic state, whose order, uneven filling of the orbitals or slight distortion can give a site a gradient or an asymmetry that the structure's symmetry forbids."], "caution": "The crystal's structure or ground state is in some doubt; see the notes after the results.", "structure": {"cell": {"a": 14.355, "b": 3.982, "c": 12.495, "beta": 120.45}, "sites": [["Th", "4i", 0.1254, 0, 0.4362], ["Th", "4i", 0.127, 0, 0.8995], ["Th", "4i", 0.3481, 0, 0.7982], ["Sn", "4i", 0.3882, 0, 0.3341], ["N", "4i", 0.0633, 0, 0.1986], ["N", "4i", 0.3072, 0, 0.5941], ["N", "4i", 0.3306, 0, 0.9843]], "relaxed_in": "r²SCAN", "starting_structure": "a calculated one from the Alexandria database"}, "values": {"sites": {"Sn": {"isomer_shift_mm_per_s": 2.04, "quadrupole_splitting_mm_per_s": 1.92, "Vzz_1e21_V_per_m2": -22.3, "asymmetry": 0.48, "Vzz_axis": "at 55° to its shortest bond (to Th)", "contact_hyperfine_field_T": null}}}, "ground_state": {"method": "r²SCAN", "program": "dft", "energy_above_hull_meV_per_atom": 0, "magnetic_order": "ferromagnetic", "kind_of_order_is_decided_in_this_method": false}, "notes_on_the_results": {"notes": ["At Sn the calculation gives a contact hyperfine field of +9.5 T, counted as positive along the crystal's net spin moment.", "By Löwdin's projections, Sn's valence shell holds 1.49 s and 3.10 p electrons, of which the p orbital along the axis of Vzz holds 1.20 electrons, and the two across it 0.95 each on average. These counts move charge from anions to cations, so they compare only between sites with like neighbours, and to about 0.03 electron. In our tests such counts followed large changes of a gradient, but not always those of about 10%. In a few test crystals an s electron was worth about +3.6 mm/s of shift, and a p electron −0.4.", "The remaining notes are on the crystal's structure and ground state.", "The magnetic order is undecided, since a rougher run with opposed spins, which are slight within the atomic spheres, ended near or below parallel spins and wasn't followed up. DFT often gives a metal weak moments that the real one lacks, so this one's may not be real."]}, "run_times": {"this_property": ["r²SCAN single point with electric field gradients, 2 runs (14 atoms, spin-polarised): 54 s (320 k-points) and 2.4 min (735 k-points) on 16 vCPUs (Intel Xeon).", "r²SCAN single point (14 atoms, 320 k-points, spin-polarised): 65 s on 16 vCPUs (Intel Xeon).", "Together these used 70 vCPU-minutes."]}}